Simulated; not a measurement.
{"formula": "Hf4TaC5", "space_group": "R-3m", "property": "relaxed structure and formation energy", "method": {"name": "r²SCAN", "program": "dft", "known_error": "On alloys and other crystals with few anions or none in our tests, it missed measured formation enthalpies by 0.05 eV per atom and volumes by 1.5% on average. Its competing phases and elements may have used any of our builds. Put on one zero, their energies agreed within 0.13 meV per atom in nine of ten, but about one magnetic run in fifty ended in another state."}, "notes": ["A learned potential took the relaxation's first steps, and DFT finished it. No distortion of lower symmetry was looked for, except any that an order of spins or orbitals brings, so the crystal may be unstable against one.", "The values with spin–orbit coupling rest on a further run, with no atom moved. All the others leave it out.", "The hull is built from a list of measured and predicted phases of these elements, in the same method. Most of those were relaxed by a learned potential and then loosely by DFT, which in a few left the potential's cell as it was.", "In our tests the cohesive energies of 22 transition metals missed by 0.4 eV per atom on average, and a compound carries its elements' errors in proportion.", "The states at the Fermi level are averaged over about 0.1 eV.", "A label such as Hf1 counts that element's sites, in the structure's order.", "The formation energy is relative to hcp Hf, bcc Ta and graphite."], "values": {"formation_energy_eV_per_atom": -1.026, "energy_above_hull_meV_per_atom": 12, "cohesive_energy_eV_per_atom": 8.17, "band_gap_eV": 0.0, "states_at_fermi_level_per_eV_per_atom": 0.18, "unenhanced_sommerfeld_coefficient_mJ_per_K2_per_mol_of_atoms": 0.43, "density_g_per_cm3": 13.02, "volume_Å3_per_atom": 12.18, "magnetic_order": "none", "formation_energy_with_spin_orbit_eV_per_atom": -1.025, "band_gap_with_spin_orbit_eV": 0.0, "states_at_fermi_level_with_spin_orbit_per_eV_per_atom": 0.19, "dimensions_of_bonding": 3, "is_polar": false, "nearest_neighbours_Å": {"Ta–C": 2.26, "Hf–C": 2.29}, "neighbours": {"Hf1": "6 C (3 at 2.31 and 3 at 2.32 Å) and 12 Hf (6 at 3.25 and 6 at 3.27 Å) [HfC₆ octahedron]", "Hf2": "6 C (3 at 2.29 and 3 at 2.33 Å), 3 Ta at 3.23 Å and 9 Hf (6 at 3.25 and 3 at 3.27 Å) [HfC₆ octahedron]", "Ta": "6 C at 2.26 Å, 6 Hf at 3.23 Å and 6 Ta at 3.25 Å [TaC₆ octahedron]", "C1": "6 Hf at 2.31 Å", "C2": "6 Hf (3 at 2.29 and 3 at 2.32 Å)", "C3": "3 Ta at 2.26 Å and 3 Hf at 2.33 Å"}, "lowest_mixture_of_other_formulas": [{"formula": "Hf5TaC6", "space_group": "C2/m", "share_of_atoms": 0.6, "formation_energy_eV_per_atom": -1.049, "structure_is_from": "Alexandria"}, {"formula": "Hf3TaC4", "space_group": "Cmmm", "share_of_atoms": 0.4, "formation_energy_eV_per_atom": -1.021, "structure_is_from": "Alexandria"}], "energy_above_that_mixture_meV_per_atom": 12}, "structure": {"cell": {"a": 3.252, "c": 39.891}, "sites": [["Hf", "6c", 0, 0, 0.2002], ["Hf", "6c", 0, 0, 0.3993], ["Ta", "3a", 0, 0, 0], ["C", "3b", 0, 0, 0.5], ["C", "6c", 0, 0, 0.099], ["C", "6c", 0, 0, 0.302]], "relaxed_in": "r²SCAN", "before_relaxation": {"source": "a calculated one, made by putting other elements into a structure from the Materials Project or the Crystallography Open Database and relaxing it with the learned potential PET-OMat", "space_group": "R-3m", "cell": {"a": 3.258, "c": 39.934}, "sites": [["Hf", "6c", 0, 0, 0.2003], ["Hf", "6c", 0, 0, 0.3993], ["Ta", "3a", 0, 0, 0], ["C", "3b", 0, 0, 0.5], ["C", "6c", 0, 0, 0.0992], ["C", "6c", 0, 0, 0.3018]]}}, "notes_on_the_results": {"notes": ["Through its 6 C, Hf1 shares edges with 12 Hf, and corners with 6 Hf (Hf–C–Hf 179 to 180°). Through its 6 C, Hf2 shares edges with 9 Hf and 3 Ta, and corners with 3 Hf (Hf–C–Hf 179°) and 3 Ta. Through its 6 C, Ta shares edges with 6 Hf and 6 Ta, and corners with 6 Hf.", "Another structure of this formula, one from Alexandria in space group I4/m, lies 9 meV per atom below the crystal. That structure has a formation energy of −1.035 eV per atom and 12.2 Å³ per atom, and is listed with 10 atoms in its primitive cell. On its own mesh of k-points, that structure's gap is zero in r²SCAN.", "No lower state came from starting with parallel spins."]}, "run_times": {"relaxation_and_ground_state": ["The learned potential PET-MAD, first guess at the structure, which DFT may not use (10 atoms): 9 s on 4 vCPUs (AMD EPYC).", "r²SCAN single point, 5 runs (10 atoms): from 5 s (289 k-points, light settings) to 12 s (675 k-points) on 4 vCPUs (AMD EPYC), summing to 38 s.", "r²SCAN relaxation (10 atoms, 361 k-points, 5 steps): 6 s on 16 vCPUs (AMD EPYC).", "r²SCAN single point with band energies (10 atoms, 361 k-points, bands at 165 k-points): 7 s on 16 vCPUs (AMD EPYC).", "r²SCAN single point with density of states (10 atoms, 196 k-points, 1,568-point k-mesh for the density of states): 5 s on 16 vCPUs (AMD EPYC).", "r²SCAN+SOC single point with density of states (10 atoms, 196 k-points, 1,568-point k-mesh for the density of states): 17 s on 16 vCPUs (AMD EPYC).", "Together these used 12 vCPU-minutes."]}}